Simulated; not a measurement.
{"formula": "InCrMo2O8", "space_group": "P-3m1", "property": "infrared spectrum", "method": {"name": "r²SCAN+U (U = 1 eV on Cr and 2.7 eV on Mo), from the harmonic vibrations at Γ and the Born charges, with those charges from Berry phases, and with the electronic permittivity in HSE06", "program": "dft", "known_error": "In our tests of r²SCAN on 200 measured infrared and Raman lines of 41 crystals, half of the frequencies were within 1.6% and nine in ten within 7%, soft ones worst, but no intensity was compared with a measurement; none of those tests was on a magnet."}, "notes": ["In our tests HSE06's electronic permittivity was 5% below the measured one in MnO, and 7 to 25% below PBEsol+U's in four oxides.", "By symmetry, the optical modes are 4A1g + 5Eg, seen in Raman spectra alone; 5A2u + 6Eu, seen in infrared spectra alone; and A1u + A2g, seen in neither.", "Only a few kinds of bond are examined in naming a mode's motion, so it may also stretch others.", "The magnetic order has less symmetry than the atoms, and the modes are averaged over its domains, so any splitting that it causes is left out.", "The lines are at their harmonic, transverse frequencies, and a negative one is imaginary. Stability away from Γ wasn't calculated. Intensities are areas, averaged over directions and for a mole of the formula as it's written. A relative one has the largest as 100, and is null where symmetry forbids the line. Brackets give the direction of the field that is absorbed. Only the main shares of the kinetic energy are given.", "The remaining notes are on the crystal's structure and ground state.", "In our tests on oxides, the gap in r²SCAN with a U missed measured ones by 0.5 eV on average, and was about as often too wide as too narrow.", "r²SCAN+U can choose the wrong magnetic order, or give one to a crystal that really has none."], "caution": "Some of these results are doubtful; see the notes after them.", "structure": {"cell": {"a": 5.669, "c": 7.193}, "sites": [["In", "1a", 0, 0, 0], ["Cr", "1b", 0, 0, 0.5], ["Mo", "2d", "1/3", "2/3", 0.2629], ["O", "2d", "1/3", "2/3", 0.0234], ["O", "6i", 0.1608, 0.8392, 0.3389]], "relaxed_in": "r²SCAN+U (U = 1 eV on Cr and 2.7 eV on Mo)", "starting_structure": "a calculated one from the Open Quantum Materials Database"}, "values": {"infrared_active_lines": 11, "strongest_line_cm-1": 808, "its_intensity_km_per_mol": 7901, "total_intensity_km_per_mol": 11780, "highest_polar_longitudinal_frequency_cm-1": 970, "lines": [{"frequency_cm-1": -5, "symmetry": "A2g", "relative_intensity": null, "raman_active": false, "kinetic_energy": "O 100%", "motion": "turns MoO₄ groups"}, {"frequency_cm-1": 33, "symmetry": "Eu (⊥ c)", "relative_intensity": 1, "raman_active": false, "kinetic_energy": "In 75%"}, {"frequency_cm-1": 36, "symmetry": "Eg", "relative_intensity": null, "raman_active": true, "kinetic_energy": "O 80%, Mo 20%", "motion": "turns MoO₄ groups"}, {"frequency_cm-1": 50, "symmetry": "A2u (∥ c)", "relative_intensity": 1, "raman_active": false, "kinetic_energy": "In 75%"}, {"frequency_cm-1": 151, "symmetry": "Eu (⊥ c)", "relative_intensity": 0, "raman_active": false, "kinetic_energy": "O 97%", "motion": "turns MoO₄ groups"}, {"frequency_cm-1": 160, "symmetry": "A1g", "relative_intensity": null, "raman_active": true, "kinetic_energy": "Mo 77%, O 23%", "motion": "shifts MoO₄ groups"}, {"frequency_cm-1": 165, "symmetry": "Eg", "relative_intensity": null, "raman_active": true, "kinetic_energy": "O 68%, Mo 32%", "motion": "shifts MoO₄ groups"}, {"frequency_cm-1": 170, "symmetry": "A1u", "relative_intensity": null, "raman_active": false, "kinetic_energy": "O 100%", "motion": "turns MoO₄ groups"}, {"frequency_cm-1": 267, "symmetry": "A2u (∥ c)", "relative_intensity": 0, "raman_active": false, "kinetic_energy": "O 45%, Mo 30%, Cr 25%", "motion": "bends MoO₄ groups"}, {"frequency_cm-1": 277, "symmetry": "Eu (⊥ c)", "relative_intensity": 6, "raman_active": false, "kinetic_energy": "O 70%, Cr 28%", "motion": "bends MoO₄ groups"}, {"frequency_cm-1": 328, "symmetry": "Eu (⊥ c)", "relative_intensity": 8, "raman_active": false, "kinetic_energy": "O 77%, Cr 16%", "motion": "bends MoO₄ groups"}, {"frequency_cm-1": 341, "symmetry": "Eg", "relative_intensity": null, "raman_active": true, "kinetic_energy": "O 99%", "motion": "bends MoO₄ groups"}, {"frequency_cm-1": 346, "symmetry": "Eg", "relative_intensity": null, "raman_active": true, "kinetic_energy": "O 69%, Mo 31%", "motion": "bends MoO₄ groups"}, {"frequency_cm-1": 353, "symmetry": "A1g", "relative_intensity": null, "raman_active": true, "kinetic_energy": "O 96%", "motion": "bends MoO₄ groups"}, {"frequency_cm-1": 372, "symmetry": "Eu (⊥ c)", "relative_intensity": 4, "raman_active": false, "kinetic_energy": "Cr 41%, O 36%, Mo 23%", "motion": "stretches Cr–O"}, {"frequency_cm-1": 385, "symmetry": "A2u (∥ c)", "relative_intensity": 6, "raman_active": false, "kinetic_energy": "Cr 62%, O 36%"}, {"frequency_cm-1": 808, "symmetry": "Eu (⊥ c)", "relative_intensity": 100, "raman_active": false, "kinetic_energy": "O 82%, Mo 18%", "motion": "stretches Mo–O antisymmetrically"}, {"frequency_cm-1": 832, "symmetry": "Eg", "relative_intensity": null, "raman_active": true, "kinetic_energy": "O 84%, Mo 16%", "motion": "stretches Mo–O antisymmetrically"}, {"frequency_cm-1": 878, "symmetry": "A2u (∥ c)", "relative_intensity": 22, "raman_active": false, "kinetic_energy": "O 82%, Mo 18%", "motion": "stretches Mo–O antisymmetrically"}, {"frequency_cm-1": 938, "symmetry": "A1g", "relative_intensity": null, "raman_active": true, "kinetic_energy": "O 82%, Mo 18%", "motion": "stretches Mo–O antisymmetrically"}, {"frequency_cm-1": 966, "symmetry": "A2u (∥ c)", "relative_intensity": 0, "raman_active": false, "kinetic_energy": "O 98%", "motion": "stretches Mo–O symmetrically"}, {"frequency_cm-1": 982, "symmetry": "A1g", "relative_intensity": null, "raman_active": true, "kinetic_energy": "O 99%", "motion": "stretches Mo–O symmetrically"}]}, "ground_state": {"method": "r²SCAN+U", "program": "dft", "energy_above_hull_meV_per_atom": 168, "magnetic_order": "antiferromagnetic"}, "notes_on_the_results": {"notes": ["The Born charges, as means over directions and each element's atoms, are 2.00 for In, 4.69 for Cr, 4.30 for Mo and −1.91 for O. A line's dipole needn't follow from the mean Born charges, since their principal values run from −4.63 to −0.66 for O.", "The lowest vibration at Γ, at 5i cm⁻¹, is too near zero to tell whether the crystal would distort."]}, "run_times": {"this_property": ["r²SCAN+U finite-difference Γ-point phonons with their ground state (24 atoms, 45 k-points, spin-polarised): 11 min on 16 vCPUs (Intel Xeon).", "r²SCAN+U single point with Berry-phase polarisation, 23 runs (24 atoms, 5×5×5 k-mesh, spin-polarised): 43 s to 2.6 min each on 16 vCPUs, summing to 36 min.", "HSE06 single point (24 atoms, 12 k-points, spin-polarised): 42 s on 16 vCPUs (Intel Xeon).", "HSE06 DFPT permittivity and Born charges with their ground state (24 atoms, 12 k-points, further k-points of its own for the field's response, spin-polarised): 6.8 min on 32 vCPUs (Intel Xeon).", "Together these used 16 vCPU-hours."]}}